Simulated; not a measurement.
{"what": "Modifying a surface, as before an etch: OH replaced by F, on a rearranged form of hydroxylated α-Al₂O₃(1-102), with terminal OH and bridging OH", "coverage": "4 exchanges in the cell, which is 3.3 per nm², or 4/5 for each (1×1) cell of the unreconstructed face", "series": "The coverage changes, through 1, 2, 4 and 6 in the cell.", "method": "Plane-wave PAW DFT in our DFT code, with a smooth cutoff centred on 570 eV, a Γ-centred 2×2 mesh, a dipole correction, and Gaussian smearing of 0.02 eV, extrapolated to zero. Slabs and gases were relaxed in r²SCAN+rVV10. RPBE, rev-vdW-DF2 and HSE06 are single points on the r²SCAN+rVV10 structures and lattice, and of those only rev-vdW-DF2 has dispersion. The cell keeps the untreated lattice, so a modified layer can be strained. Energies have no zero-point, thermal or spin–orbit terms, and none is a barrier. Each slab's energy had a search for lower electronic states, spin-polarised ones included (a lighter one in HSE06). Each gas is the lowest of a few shapes, in each functional's own lowest spin, which needn't be the measured ground state.", "starting_surface": "Al₆₀H₂₀O₁₀₀, over 121.7 Å². The slab was cut from the bulk crystal, with 3 layers of five planes, of which the lowest is held. Water was split on it, at places that were sought with the learned potential PET-MAD and ranked in r²SCAN+rVV10. Its back has the same ending, which is held too. All that, and any count in its name, describes the surface as it was first made. A further search with nothing added, on learned potentials and then in DFT, found a rearranged form, which is the start here. Its energy against the first, in eV a cell, is -0.35 in r²SCAN+rVV10, +0.01 in RPBE and -0.27 in rev-vdW-DF2. Back bonds broken: none. New ones: none. It has 4 fewer OH and 2 more H₂O. A real surface needn't have this form.", "search": "Basin hopping with short anneals, on the learned potentials PET-MAD-XS and PET-MAD-S (1.6), which have no spin, tried 5,323 structures, with the added atoms on the surface, in its bonds and beneath it. The lowest from a search that began on the surface as it was first made was a start and a candidate too. The lowest structures with other added elements were also tried here, first on a learned potential. The surface's own atoms could move, but none was added or lost beyond the exchange, which fixes only the net composition. A structure didn't count if a molecule had come off (but for a hydride that hydrogen bonds hold), if two like added atoms had bonded, if one lay among the held atoms, or if it stood over 6 Å above the starting top. DFT calculated 18 of them and relaxed 12, with PET-MAD-S choosing the optimiser's steps. The lowest in this cell needn't be the real surface's form, nor one that it can reach.", "known_errors": "This surface's values haven't been checked against measurements. On elemental metals, r²SCAN+rVV10 overbound 14 measured adatoms by a mean 12% of their bonds (0.41 eV), and RPBE erred by 5%. Against nine measured enthalpies of reactions among main-group gases, the bare electronic energies were off by a mean 2% (0.16 eV) in r²SCAN+rVV10, 8% in RPBE, 5% in rev-vdW-DF2 and 2% in HSE06. Against four of tungsten's fluorides, which also lack spin–orbit coupling, r²SCAN+rVV10 overbound by a mean 7% (0.9 eV). Removal energies haven't been checked against measurements, and aren't etch rates. They can jump by several eV between coverages, with how well the hole heals. Of about 1,600 whose remaining atoms another calculation also reached, a fifth were over 10% lower with the rest in its lowest known form. RPBE's removal energies can be far below the others'. In one test each on Si, TiN and HfO₂, relaxing the slabs in RPBE at its own volume raised them by 1, 5 and 19% (up to 0.65 eV), which closed under a fifth of that difference. A second search, twice as hard and from another seed, ended over 0.05 eV a cell above or below the first in 3 of 78 plain overlayers, and in 33 of 76 rebuilt layers. Those 33 differed by a median 3% of the mean reaction energy (0.04 eV), and four by over 10%. On the same structures and one k-point, VASP differed from our DFT code by a mean 0.7% in both 173 reaction energies (0.01 eV) and 100 removal energies (0.03 eV).", "lowest_structure_in_r²SCAN+rVV10": "The added atoms lie on the surface, and break none of its back bonds. The starting surface had 1 H₂O more.", "reaction_energies_eV (negative is downhill)": [{"reaction": "OH(surface) + HF(g) → F(surface) + H₂O(g)", "mean_from_the_starting_surface": {"r²SCAN+rVV10": -0.5, "RPBE": -0.59, "rev-vdW-DF2": -0.45, "HSE06": -0.53}, "methods_on_its_sign": "they agree", "mean_from_2_to_4_in_the_cell": {"r²SCAN+rVV10": -0.47, "RPBE": -0.51, "rev-vdW-DF2": -0.42, "HSE06": -0.48}}, {"reaction": "OH(surface) + 1/2 F₂(g) → F(surface) + 1/2 O₂(g) + 1/2 H₂(g)", "mean_from_the_starting_surface": {"r²SCAN+rVV10": -0.83, "RPBE": -0.93, "rev-vdW-DF2": -0.74, "HSE06": -0.82}, "methods_on_its_sign": "they agree"}], "taking_off_an_atom": {"about": "The energy to take one atom of the surface into the gas, alone or with ligands from within 5 Å. PET-MAD-S ranked up to 12 unlike atoms that have enough within that reach, mostly with only their own and the nearest others, and DFT relaxed what the easiest of those left behind. That had no further search, so each value is an upper bound on its reaction's energy in this cell. A lone atom was taken from a modified site. Bonds and moves are net changes, since a like atom can drop into the hole. Only these products were tried.", "from_this_surface": [{"leaves_as": "AlF₃(g)", "its_unpaired_electrons_in_r²SCAN+rVV10": 0, "energy_eV": {"r²SCAN+rVV10": 6.23, "RPBE": 4.5, "rev-vdW-DF2": 5.74, "HSE06": 5.42}, "methods_on_the_sign": "they agree", "bonds_cut": {"Al–O": 5, "Al–F": 3}, "net_bonds_gained_by_the_rest": {"Al–O": -1}, "its_ligands": "It had none of its 3 ligands, and took 3 from other atoms.", "atoms_tried": 5, "largest_move_of_the_rest_Å": 1.88}]}, "the_modified_layer": {"about": "All in r²SCAN+rVV10, as means over each group. For the surface's own atoms, two numbers are the values before and after the modification. Bonds are judged by distance. A back bond joins two of the starting surface's atoms, other than H and terminal groups, and counts as broken once it's 25% longer or another atom has gone into it. ICOHP (more negative for a stronger covalent bond, and not a bond energy) and the bond order ICOBI come from our DFT code's own, still provisional projection, and compare only between bonds of the same elements. Bader's charges are left out where their basins are in doubt. Löwdin's depend on the projection, and show only trends.", "added_atoms": [{"atoms": "4 F, bonded to 1 Al", "height_over_those_Å": 1.5, "Bader_charge_e": -0.88, "Löwdin_charge_e": -0.54, "F–Al": {"length_Å": 1.732, "ICOHP_eV": -6.78, "ICOBI": 0.5}}], "lowest_and_highest_added_atom_over_the_starting_top_Å": [-0.84, -0.77], "mean_distance_to_the_nearest_like_added_atom_Å": {"F": 4.63}, "the_surface's_atoms": [{"atoms": "4 Al, bonded to 1 F of the added atoms", "rise_Å": 0.15, "Bader_charge_e": [2.59, 2.61], "change_of_Löwdin_charge_e": 0.04, "back_bonds_an_atom": {"before": 5.0, "kept": 5.0}, "kept_back_bonds": {"to": "O", "length_Å": [1.909, 1.959], "ICOHP_eV": [-4.7, -4.24], "ICOBI": [0.419, 0.372]}}], "broken_back_bonds_in_the_cell": 0}, "levels_eV": {"about": "The edges are the highest filled and lowest empty levels on the mesh, from the vacuum over the top face. The whole slab's are often states of its untreated back, so the upper half's take only levels with a third or more of their weight above about the starting slab's middle, and can jump by 1 eV or more as a level crosses that share. They are a thin slab's, which may be surface states, and aren't the bulk's ionisation energy or electron affinity.", "edges": {"r²SCAN+rVV10": {"before": {"whole_slab": [-6.41, -1.4], "upper_half": [-6.41, -1.4]}, "after": {"whole_slab": [-7.3, -2.3], "upper_half": [-7.3, -2.05]}}, "HSE06": {"before": {"whole_slab": [-7.22, -1.23], "upper_half": [-7.22, -1.23]}, "after": {"whole_slab": [-8.15, -2.16], "upper_half": [-8.15, -1.85]}}}, "rise_of_the_vacuum_level_over_the_held_atoms'_potential": {"r²SCAN+rVV10": 0.99, "RPBE": 0.96, "rev-vdW-DF2": 0.96, "HSE06": 1.01}}, "other_structures": {"others_that_r²SCAN+rVV10_relaxed_to_within_0.01_to_0.2_eV_a_cell": 3, "some_with_other_sites_or_bonds (which needn't be the next lowest)": [{"r²SCAN+rVV10_energy_above_this_one_eV_a_cell": 0.44, "added_atoms": "3 F bonded to 1 Al; 1 F bonded to 3 Al. Broken bonds of the surface's own: 0."}]}, "structure": {"about": "Relaxed in r²SCAN+rVV10, in Cartesian Å, and without its 125 deepest atoms.", "cell": [[10.798, 0.0, 0.0], [0.674, 11.272, 0.0], [0.0, 0.0, 33.0]], "added": ["F 10.14 0.38 14.51", "F 4.03 9.38 14.47", "F 1.61 4.74 14.47", "F 5.76 2.62 14.45"], "others": ["H 10.59 2.03 14.78", "H 0.49 3.48 14.77", "O 10.45 2.99 14.60", "H 8.53 1.43 13.93", "H 11.02 5.92 13.90", "H 4.50 3.66 13.88", "H 2.77 10.42 13.88", "O 10.73 6.59 13.25", "O 8.29 2.06 13.23", "O 2.41 11.07 13.22", "O 4.15 4.31 13.22", "O 11.26 9.20 13.13", "O 6.36 0.21 13.11", "O 6.59 8.82 13.11", "O 4.63 6.95 13.10", "O 2.19 2.43 13.10", "O 8.80 4.76 13.10", "Al 4.80 8.81 13.05", "Al 11.33 11.05 12.97", "Al 6.41 2.03 12.96", "Al 2.29 4.28 12.92", "Al 9.78 3.27 12.86", "Al 7.91 10.00 12.73", "Al 1.39 7.79 12.67", "Al 5.57 5.53 12.66", "Al 8.95 6.52 12.65", "Al 3.14 1.01 12.65", "O 8.84 8.30 12.22", "O 9.53 10.81 12.21", "O 2.17 6.09 12.19", "O 6.35 3.83 12.17", "O 10.54 1.54 12.17", "O 4.60 10.61 12.16", "O 7.15 6.32 12.15", "O 2.94 8.57 12.14", "O 0.51 4.07 12.13", "O 4.68 1.83 12.12", "Al 10.32 9.18 11.46", "Al 3.72 6.95 11.44", "Al 1.24 2.39 11.43", "Al 7.87 4.58 11.43", "Al 5.47 0.14 11.43", "Al 6.93 8.05 11.42", "Al 8.75 1.24 11.40", "Al 2.83 10.24 11.37", "Al 4.56 3.50 11.35", "Al 0.45 5.72 11.32"]}, "run_times": ["r²SCAN+rVV10 relaxation of the starting surface in our DFT code, with other functionals' single points, 2 runs (180 atoms): 586 to 1,087 s each on 16 vCPUs (AMD EPYC, AMD EPYC 9755).", "r²SCAN+rVV10 relaxations of a gas in our DFT code, with other functionals' single points, 6 runs (2 to 4 atoms): 29 to 1,851 s each on 8 vCPUs (AMD EPYC).", "relaxations with the treatment undone, on the learned potential PET-MAD-S (1.6): 643 s on 16 vCPUs (AMD EPYC 9755).", "HSE06 single points in our DFT code, from r²SCAN+rVV10's states, 2 runs (176 to 180 atoms): 42 to 67 s each on one H100.", "basin hopping on the learned potentials PET-MAD-XS and PET-MAD-S (1.6), 3 runs (176 atoms): 2,455 to 3,056 s each on 16 vCPUs (Intel Xeon).", "r²SCAN+rVV10 relaxations of a coverage's candidates in our DFT code, with other functionals' single points (176 atoms): 3,819 s on 16 vCPUs (AMD EPYC 9755).", "relaxations with a learned potential, and not DFT (176 atoms): 1 s on one shared H100.", "r²SCAN+rVV10 relaxations of the surfaces that products leave behind, in our DFT code, with other functionals' single points (172 atoms): 1,274 s on 16 vCPUs (AMD EPYC 9755)."]}